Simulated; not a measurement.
{"formula": "Ti3AuO", "space_group": "Pm-3m", "property": "plasma frequency and Fermi velocity", "method": {"name": "r²SCAN", "program": "The DFT code and BoltzTraP2 26.3.1", "known_error": "In our tests on 28 metals, its plasma frequencies missed the measured ones by 13% in the median and were mostly too high, most of all in the magnets Fe and FeSn, at 1.7 and 2.6 times the measured."}, "notes": ["BoltzTraP2 interpolated the bands from 110 irreducible k-points. The sums over the Fermi surface are at 300 K, without spin–orbit coupling. The plasma frequency is Drude's, unscreened. All electrons are taken to have one mean free path λ, which isn't calculated. Correlations that make electrons heavier are left out.", "These are the figures of the magnetic order that is given, and can change much with that order.", "The remaining notes are on the crystal's structure and ground state.", "r²SCAN can give a metal moments that are too large, or that the real one lacks, and can choose the wrong order."], "values": {"plasma_frequency_eV": 3.64, "rms_fermi_velocity_1e5_m_per_s": 3.21, "resistivity_times_mean_free_path_1e-16_ohm_m2": 13.2, "spin_polarisation_of_current_percent": 2}, "structure": {"cell": {"a": 4.115}, "sites": [["Ti", "3c", 0, 0.5, 0.5], ["Au", "1a", 0, 0, 0], ["O", "1b", 0.5, 0.5, 0.5]], "relaxed_in": "r²SCAN", "starting_structure": "a calculated one, made by putting other elements into a structure from the Materials Project or the Crystallography Open Database and relaxing it with the learned potential PET-OMat"}, "ground_state": {"method": "r²SCAN", "program": "dft", "energy_above_hull_meV_per_atom": 0, "magnetic_order": "ferromagnetic"}, "notes_on_the_results": {"notes": ["The mean plasma frequency is 2.60 eV for the majority spin and 2.55 eV for the minority spin, which add in squares. In these sums the two spins have 0.55 and 0.14 states per eV and atom, with root-mean-square velocities of 2.57 and 5.03 × 10⁵ m/s. With one relaxation time, the current's spin polarisation is 2%, in favour of the majority spin."]}, "run_times": {"this_property": ["r²SCAN single point with band energies, 2 runs (5 atoms, 12×12×12 k-mesh, spin-polarised): 15 s (bands at 56 k-points) and 16 s (bands at 110 k-points) on 4 vCPUs (AMD EPYC).", "r²SCAN single point with band energies (5 atoms, 12×12×12 k-mesh, bands at 320 k-points, spin-polarised): 7 s on 16 vCPUs (AMD EPYC).", "BoltzTraP2, band interpolation and Boltzmann transport, 2 runs (5 atoms): 5 s (8 bands, 56 irreducible k-points) and 8 s (9 bands, 110 irreducible k-points) on 4 vCPUs (Intel Xeon).", "Together these used 4.8 vCPU-minutes."]}}